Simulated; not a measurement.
{"material": "amorphous SiO₂/largely crystalline HfO₂ with an oxide layer of 75% Li and 25% W", "family": "dipole layers between amorphous silica and largely crystalline hafnia", "design": {"dopant": "Li", "codopant": "W", "share": 25}, "added_cations_1e14_per_cm2": {"Li": 5.44, "W": 1.81}, "method": "Learned potentials made this structure. NEP89 quenched the two films, and PET-MAD relaxed them, and then, with every mass set to 25 u, melted the middle of the stack at 5000 K, held it at 3200 K for 4.5 ps, cooled it to 1400 K in 9 ps and then to 100 K, and relaxed it. r²SCAN at 500 eV (PAW, Γ point, dipole correction) then relaxed it for up to 12 steps, towards 0.12 eV/Å. Atoms tagged 0 stayed where the potentials put them, and those tagged 2 moved as one body. The undoped stacks' and crystalline oxides' values were calculated beforehand in the DFT code, with the same PAW files. A threshold shift is the vacuum step of a blank, which is the same stack with a layer of HfO₂, less this stack's.", "check_against_measurements": "This method missed its check: for six elements, differences between mean shifts were 0.32 V off, where 0.25 was allowed and predicting no change gives 0.44. That supports a large change's direction, and not its size. The other quantities are unchecked. No measured shift was compared for Li. No measured shift was compared for W.", "limits": "There is no silicon channel, gate metal or fixed charge, and the layer was put at the interface by hand. The potentials have no explicit long-range electrostatics. PET-MAD's energies favour large dipoles more than r²SCAN's do, so it probably exaggerates differences between layers. The slab's free faces can set its gap. The melt's height is fixed by an assumed volume for each oxide, which the added thickness mostly repeats.", "note": "This is one small glass. Its step scatters from glass to glass by 0.6 to 1.2 V, depending on the layer, so only the mean of many is a prediction. A state's shares are as the DFT code divides it among the atoms, and another division would give other shares.", "zero_of_the_shifts": "The blank only adds HfO₂ to HfO₂, which should shift nothing, yet its vacuum step lies 0.26 ± 0.05 V from that of the stack with no layer, for an unknown cause. So the zero of these shifts is unsure by about that much, and those from the blank were mostly more negative than the measured ones.", "threshold_shift_of_all_cells_V": {"mean": -0.741, "standard_error": 0.079, "cells": 127, "mean_from_the_stack_with_no_layer": -0.474}, "r2SCAN": {"vacuum_step_hafnia_less_silica_eV": -0.545, "slab_gap_eV": 2.187, "highest_filled_state_shares": {"Si": 0.04, "O": 0.93, "Hf": 0.0, "Li": 0.03, "W": 0.0}, "lowest_empty_state_shares": {"Si": 0.0, "O": 0.37, "Hf": 0.07, "Li": 0.0, "W": 0.56}, "threshold_shift_V": -0.076, "largest_force_left_eV_per_angstrom": 0.211, "dopants": {"Li": {"effective_coordination_number": 2.78, "oxygen_bond_angstrom": 1.897, "share_of_its_oxygens_on_Si": 0.39, "share_of_its_oxygens_on_Hf": 0.78}, "W": {"effective_coordination_number": 5.02, "oxygen_bond_angstrom": 1.863, "share_of_its_oxygens_on_Si": 0.18, "share_of_its_oxygens_on_Hf": 0.82}}, "Si_O_Si_bridges": 41, "oxygens_on_one_Si": 15, "O_O_bonds": 0}, "structure_from_the_learned_potentials": {"cell_angstrom": [10.5, 10.5, 29.0], "elements": "Si O O Si Si O O O O Si O O O Si O Si O Si O O O O Si O Si Si Si Si O O Si O O O Si Si Si Si O O O O Si O O O Si O O O O O O O O Si O O O O O O O O O Si O Si O Si O Si O O O Hf O O Hf O Hf Hf Hf O O Hf Hf O Hf O O O Hf O Hf O O O O O Hf Hf O O Hf O Hf O O O O O O Hf Hf O O Hf O O O O O Hf O Hf O O O Hf O Hf O O O Hf Hf O O Hf O O O O Li Li O W O O W O O Li Li O O O O Li Li", "tags": "01111010111010101101110001110011001101001000010100111111110111100010000121221121212121122221121111212221221111211112212212112222221221121211212111111111111111111", "positions_angstrom": [[6.169, 8.598, 8.783], [0.434, 10.216, 12.226], [9.822, 3.203, 9.978], [9.545, 10.041, 11.378], [5.438, 5.615, 13.746], [3.147, 6.063, 7.024], [2.291, 6.928, 11.985], [7.966, 6.501, 6.281], [5.735, 7.861, 10.151], [0.736, 5.815, 15.431], [7.814, 2.971, 18.084], [3.481, 0.656, 8.444], [5.835, 6.028, 12.199], [1.668, 5.991, 7.714], [8.396, 10.256, 12.472], [1.436, 3.488, 6.415], [9.724, 6.29, 15.721], [1.239, 1.036, 12.633], [7.749, 8.847, 8.974], [0.618, 1.741, 13.99], [4.869, 1.079, 10.491], [1.415, 6.864, 14.42], [9.06, 3.06, 6.761], [9.16, 4.525, 7.405], [2.323, 1.757, 8.631], [0.232, 3.479, 11.295], [3.024, 4.029, 10.728], [2.893, 6.942, 10.469], [2.502, 4.258, 5.402], [5.231, 5.897, 5.624], [8.704, 7.761, 9.743], [9.866, 3.693, 12.638], [0.892, 1.212, 9.153], [1.892, 6.64, 9.194], [6.498, 7.274, 11.448], [10.268, 3.208, 14.161], [6.396, 6.218, 6.768], [2.727, 7.198, 13.522], [6.425, 4.864, 7.705], [9.197, 1.808, 7.794], [8.987, 2.998, 15.081], [5.918, 7.503, 7.624], [6.14, 3.351, 7.128], [2.119, 2.193, 7.079], [5.834, 2.175, 8.198], [2.962, 2.976, 9.469], [3.899, 4.96, 6.051], [3.379, 8.396, 10.142], [10.445, 3.09, 5.82], [4.702, 3.563, 6.379], [3.867, 6.083, 13.962], [2.842, 0.736, 12.652], [1.478, 4.474, 11.092], [1.05, 2.099, 11.48], [3.731, 5.445, 10.431], [4.221, 1.48, 11.943], [3.77, 3.069, 11.859], [9.174, 0.658, 10.248], [7.493, 2.953, 6.246], [5.192, 0.947, 13.099], [7.958, 6.856, 10.864], [9.776, 8.646, 10.578], [0.797, 4.302, 14.746], [9.209, 6.753, 8.612], [0.376, 6.528, 6.794], [5.028, 0.92, 8.862], [8.316, 8.695, 14.804], [9.854, 1.72, 9.276], [5.696, 10.062, 8.362], [9.309, 6.097, 7.164], [1.32, 4.409, 7.775], [4.286, 1.893, 16.768], [7.384, 10.124, 21.78], [7.105, 8.079, 17.426], [2.13, 2.388, 23.546], [5.634, 3.76, 22.071], [6.442, 6.452, 14.726], [2.192, 10.222, 15.848], [3.886, 6.343, 23.173], [3.863, 8.678, 17.903], [2.134, 3.758, 22.073], [2.34, 10.078, 17.771], [9.133, 9.01, 22.073], [9.124, 1.161, 19.747], [5.637, 5.198, 23.597], [7.135, 1.689, 19.597], [0.493, 7.669, 19.461], [7.382, 7.598, 21.589], [0.386, 6.345, 23.173], [0.381, 7.597, 21.589], [9.134, 7.64, 23.546], [5.601, 0.481, 19.524], [3.901, 10.376, 14.648], [5.636, 10.448, 23.596], [2.543, 4.749, 18.238], [4.85, 0.191, 16.562], [9.283, 8.8, 19.864], [9.204, 3.815, 20.023], [2.131, 7.638, 23.548], [2.0, 3.523, 19.801], [2.133, 9.009, 22.075], [7.386, 6.345, 23.172], [3.879, 7.597, 21.59], [9.733, 6.29, 18.596], [0.384, 1.096, 23.171], [0.384, 10.123, 21.783], [0.277, 2.479, 19.468], [5.613, 8.384, 19.82], [7.288, 5.368, 19.237], [2.047, 6.31, 19.456], [0.38, 2.346, 21.587], [7.613, 5.08, 16.876], [0.84, 0.745, 18.654], [5.853, 4.222, 17.998], [9.539, 10.232, 18.353], [9.134, 10.448, 23.597], [3.877, 2.346, 21.587], [7.841, 6.949, 15.955], [0.386, 4.874, 21.784], [2.135, 10.447, 23.597], [2.199, 8.851, 19.914], [5.631, 2.39, 23.542], [7.524, 0.294, 17.907], [3.827, 7.458, 19.502], [2.137, 5.197, 23.598], [3.884, 1.096, 23.171], [9.131, 2.39, 23.542], [3.884, 4.873, 21.783], [5.632, 7.639, 23.545], [9.134, 3.76, 22.071], [0.534, 8.844, 17.831], [7.385, 1.096, 23.17], [3.883, 10.122, 21.783], [9.59, 0.65, 16.532], [4.414, 5.705, 18.568], [5.633, 9.01, 22.072], [5.813, 9.554, 18.056], [7.38, 2.349, 21.586], [3.322, 1.366, 18.045], [7.981, 1.772, 16.302], [9.135, 5.198, 23.597], [3.937, 3.624, 17.246], [7.385, 4.875, 21.781], [10.394, 3.728, 17.893], [6.093, 2.376, 13.962], [7.295, 7.322, 19.696], [3.675, 1.928, 15.248], [8.814, 4.766, 18.396], [3.222, 8.696, 13.795], [7.281, 0.855, 14.663], [7.184, 9.658, 13.858], [6.625, 8.5, 12.484], [5.655, 9.27, 14.708], [2.803, 9.329, 8.85], [4.13, 1.746, 19.797], [5.7, 3.251, 19.734], [5.486, 4.07, 14.067], [5.898, 2.431, 16.808], [1.654, 5.651, 16.756], [0.503, 0.384, 15.404], [3.706, 3.7, 14.548]]}, "structure_after_r2SCAN": {"cell_angstrom": [10.5, 10.5, 29.0], "elements": "Si O O Si Si O O O O Si O O O Si O Si O Si O O O O Si O Si Si Si Si O O Si O O O Si Si Si Si O O O O Si O O O Si O O O O O O O O Si O O O O O O O O O Si O Si O Si O Si O O O Hf O O Hf O Hf Hf Hf O O Hf Hf O Hf O O O Hf O Hf O O O O O Hf Hf O O Hf O Hf O O O O O O Hf Hf O O Hf O O O O O Hf O Hf O O O Hf O Hf O O O Hf Hf O O Hf O O O O Li Li O W O O W O O Li Li O O O O Li Li", "tags": "01111010111010101101110001110011001101001000010100111111110111100010000121221121212121122221121111212221221111211112212212112222221221121211212111111111111111111", "positions_angstrom": [[6.169, 8.598, 8.783], [0.688, 10.275, 12.057], [9.945, 3.23, 9.948], [9.784, 10.046, 11.259], [5.808, 5.691, 13.746], [3.147, 6.063, 7.024], [2.964, 7.288, 11.651], [7.966, 6.501, 6.281], [5.94, 7.813, 10.233], [1.194, 5.889, 15.169], [8.46, 2.972, 17.955], [3.481, 0.656, 8.444], [6.306, 5.95, 12.202], [1.668, 5.991, 7.714], [8.681, 9.984, 12.408], [1.436, 3.488, 6.415], [10.187, 6.361, 15.534], [1.451, 1.099, 12.54], [7.749, 8.847, 8.974], [0.837, 1.76, 13.915], [4.942, 1.079, 10.478], [1.791, 6.861, 14.014], [9.06, 3.06, 6.761], [9.16, 4.525, 7.405], [2.323, 1.757, 8.631], [0.404, 3.545, 11.226], [3.174, 4.071, 10.63], [3.262, 6.966, 10.079], [2.502, 4.258, 5.402], [5.231, 5.897, 5.624], [8.839, 7.874, 9.683], [10.062, 3.726, 12.592], [0.892, 1.212, 9.153], [1.892, 6.64, 9.194], [6.77, 7.322, 11.51], [10.564, 3.267, 14.088], [6.396, 6.218, 6.768], [3.161, 7.369, 13.273], [6.425, 4.864, 7.705], [9.197, 1.808, 7.794], [9.334, 3.087, 15.081], [5.918, 7.503, 7.624], [6.14, 3.351, 7.128], [2.119, 2.193, 7.079], [5.834, 2.175, 8.198], [3.008, 2.972, 9.426], [3.899, 4.96, 6.051], [3.843, 8.17, 9.223], [10.445, 3.09, 5.82], [4.702, 3.563, 6.379], [4.298, 6.324, 13.81], [3.049, 0.849, 12.617], [1.654, 4.562, 11.056], [1.255, 2.182, 11.413], [3.933, 5.413, 10.154], [4.402, 1.59, 11.93], [3.986, 3.179, 11.764], [9.174, 0.741, 10.321], [7.493, 2.953, 6.246], [5.415, 1.076, 13.061], [8.299, 7.123, 11.007], [10.046, 8.808, 10.245], [1.169, 4.332, 14.575], [9.209, 6.753, 8.612], [0.376, 6.528, 6.794], [5.028, 0.92, 8.862], [8.648, 8.716, 14.796], [9.854, 1.72, 9.276], [5.696, 10.062, 8.362], [9.309, 6.097, 7.164], [1.32, 4.409, 7.775], [4.688, 1.938, 16.803], [7.86, 10.09, 21.72], [7.603, 8.101, 17.399], [2.606, 2.355, 23.485], [6.11, 3.726, 22.01], [6.842, 6.496, 14.734], [2.581, 10.279, 15.839], [4.362, 6.31, 23.113], [4.323, 8.678, 17.858], [2.61, 3.725, 22.012], [2.802, 10.093, 17.747], [9.609, 8.976, 22.012], [9.584, 1.169, 19.678], [6.113, 5.164, 23.536], [7.613, 1.731, 19.499], [0.926, 7.683, 19.384], [7.859, 7.564, 21.528], [0.862, 6.311, 23.113], [0.857, 7.563, 21.528], [9.61, 7.606, 23.486], [6.082, 0.511, 19.482], [4.26, 10.46, 14.643], [6.112, 10.414, 23.535], [2.738, 4.734, 18.07], [5.21, 0.249, 16.598], [9.719, 8.794, 19.795], [9.683, 3.805, 19.944], [2.607, 7.604, 23.488], [2.51, 3.508, 19.791], [2.609, 8.975, 22.014], [7.862, 6.311, 23.112], [4.355, 7.563, 21.529], [10.191, 6.317, 18.428], [0.86, 1.062, 23.11], [0.86, 10.089, 21.722], [0.796, 2.489, 19.422], [6.069, 8.383, 19.756], [7.824, 5.422, 19.237], [2.452, 6.312, 19.273], [0.856, 2.313, 21.526], [8.022, 5.109, 16.858], [1.279, 0.76, 18.575], [6.206, 4.323, 17.955], [9.977, 10.251, 18.284], [9.61, 10.414, 23.536], [4.354, 2.313, 21.527], [8.298, 6.944, 15.917], [0.862, 4.84, 21.723], [2.611, 10.413, 23.536], [2.648, 8.831, 19.855], [6.107, 2.356, 23.481], [7.954, 0.316, 17.832], [4.277, 7.433, 19.433], [2.613, 5.163, 23.537], [4.36, 1.062, 23.111], [9.607, 2.356, 23.482], [4.36, 4.839, 21.722], [6.108, 7.606, 23.484], [9.61, 3.727, 22.01], [0.988, 8.873, 17.779], [7.861, 1.062, 23.109], [4.359, 10.089, 21.722], [10.0, 0.681, 16.456], [4.841, 5.724, 18.494], [6.11, 8.977, 22.012], [6.256, 9.564, 18.026], [7.856, 2.315, 21.525], [3.723, 1.416, 18.073], [8.376, 1.757, 16.218], [9.611, 5.164, 23.536], [4.305, 3.675, 17.19], [7.861, 4.842, 21.72], [11.167, 3.899, 17.93], [6.302, 2.479, 13.96], [7.831, 7.444, 19.609], [4.083, 1.986, 15.276], [9.248, 4.775, 18.363], [3.53, 8.872, 13.681], [7.64, 0.892, 14.534], [7.484, 9.642, 13.86], [6.658, 8.517, 12.59], [5.995, 9.346, 14.822], [2.999, 9.289, 8.253], [4.587, 1.78, 19.75], [6.218, 3.314, 19.666], [5.723, 4.174, 14.186], [6.315, 2.465, 16.901], [2.2, 5.746, 16.44], [0.918, 0.437, 15.362], [4.03, 3.834, 14.888]]}, "run_times": ["melt and quench of 2 cells with the learned potential PET-MAD, 64 runs (161 atoms): 2,930 to 5,419 s each on 4 vCPUs (AMD EPYC, Intel Xeon).", "r²SCAN relaxation, 127 runs (161 atoms): 95 to 744 s each on 16 vCPUs (AMD EPYC, Intel Xeon).", "HSE06 single point, 4 runs (161 atoms): 447 to 603 s each on 16 vCPUs (AMD EPYC, Intel Xeon)."]}